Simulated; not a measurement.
{"formula": "MnFe3B4", "space_group": "Pmm2", "property": "optical response and colour of a metal", "method": {"name": "r²SCAN", "program": "dft", "known_error": "In our tests on 21 metals, its reflectance near 633 nm missed the measured one by 4 percentage points in the median, but by 19 to 28 in copper, TiN and AuAl₂, and in an earlier test by 38 in VN."}, "notes": ["The spectrum is that of independent particles, without local fields or spin–orbit coupling. The free electrons' damping isn't calculated, but taken as 0.1 eV. The transitions between bands are smeared by 0.1 eV, and their lifetimes, which would smooth peaks and dips, are left out.", "A reflectance is a flat surface's at normal incidence, and the colour is that of its mirror reflection in daylight. They and ε are means over polarisations. The film is free-standing and has that mean ε, and the sunlight is AM1.5G. The sphere is far smaller than the wavelength, and a value for a range is a mean over photon energy.", "These are the figures of the magnetic order that is given, and can change much with that order. The plasma energy and colour can be far off if the moments are false.", "The lowest plasmon is taken as the first energy at which ε₁ rises through zero with an ε₂ under 2, or under 5 if that zero is sharp. The strongest peak of energy loss can lie far higher. Over 8 eV ε₁ often grazes zero, so the plasmon can be many eV wide, and another zero could have counted. Its energy hasn't been tested against measurement.", "The remaining notes are on the crystal's structure and ground state.", "r²SCAN puts the magnetic metals Cr, Fe and Co too low in energy beside many of their compounds, so one that has been made can seem unstable, most of all where that element is among its competing phases.", "r²SCAN can give a metal moments that are too large, or that the real one lacks, and can choose the wrong order."], "values": {"unscreened_plasma_energy_of_free_electrons_eV": 4.61, "least_unscreened_plasma_energy_over_polarisations_eV": 3.94, "polarisation_of_plasmon_and_onset": "along a", "lowest_plasmon_eV": 10.4, "interband_onset_eV": null, "reflectance_percent": {"450 nm": 47, "550 nm": 51, "633 nm": 52, "650 nm": 52}, "permittivity_at_633_nm": {"ε1": 1.4, "ε2": 20}, "interband_ε2": {"0.5 eV": 47, "0.75 eV": 34, "1 eV": 28, "1.25 eV": 22, "1.5 eV": 22, "2 eV": 19, "3 eV": 13, "5 eV": 8.9}, "colour_CIELAB": {"L*": 77, "a*": -1, "b*": 4, "C*": 4}, "sunlight_absorbed_by_an_opaque_piece_percent": 43, "daylight_through_a_10_nm_film_percent": 24, "width_of_hyperbolic_range_eV": 0.0, "absorption_of_a_small_sphere_in_water_um2_per_um3": {"400 to 700 nm": 16, "700 to 1350 nm": 6.0}, "mean_interband_ε2_from_800_to_2500_nm": 30}, "structure": {"cell": {"a": 2.926, "b": 2.935, "c": 7.627}, "sites": [["Mn", "1a", 0, 0, 0], ["Fe", "1b", 0, 0.5, 0.4998], ["Fe", "1c", 0.5, 0, 0.2937], ["Fe", "1d", 0.5, 0.5, 0.7914], ["B", "1a", 0, 0, 0.7121], ["B", "1b", 0, 0.5, 0.2133], ["B", "1c", 0.5, 0, 0.5802], ["B", "1d", 0.5, 0.5, 0.0807]], "relaxed_in": "r²SCAN", "starting_structure": "a guess, made by putting other elements into another crystal's structure, and relaxing or resizing it with learned potentials"}, "ground_state": {"method": "r²SCAN", "program": "dft", "energy_above_hull_meV_per_atom": 2, "magnetic_order": "ferromagnetic"}, "notes_on_the_results": {"notes": ["The free electrons' plasma energy is 4.61 eV (5.2 along a, 4.6 along b and 3.9 along c). The plasmon is given for light polarised along a, where the crystal conducts best. That polarisation's ε₁ first rises through zero at 1.91 eV, but with an ε₂ of 14 that is too damped to count as a plasmon. The lowest zero that is sharp, or has little loss, is the plasmon at 10.40 eV.", "For light polarised along a, the ε₂ of the transitions between bands is already over 1 at 0.3 eV, the lowest energy that is looked at, so no onset is given. A clear window, in which it stays under 1 just above the plasmon, is looked for only where the plasmon lies under 5 eV.", "At 633 nm, depending on the polarisation, it reflects 47% along a, 53% along b and 56% along c, a contrast of 9 points.", "The absorption of a small sphere of it in water has no strong, clear peak between 0.5 and 5 eV, but rises to 48 μm² per μm³ by 5 eV. The sphere's plasmon needs ε₁ near −3.5 and a small ε₂.", "From 2.06 eV to 4.78 eV, ε₁ is negative for one polarisation and positive for another, and that is the widest of several such stretches. But to count as hyperbolic it has to be larger in size than ε₂ in both, and no such range is 0.05 eV wide. Within that stretch it comes nearest at 4.36 eV, where ε is 1.3 + 9.5i along a, −1.5 + 9.6i along b and 3.4 + 10i along c."]}, "run_times": {"this_property": ["r²SCAN single point with independent-particle optics (8 atoms, 1,300 k-points, 45 empty bands, spin-polarised): 5.1 min on 16 vCPUs (AMD EPYC)."]}}